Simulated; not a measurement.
{"material": "amorphous SiO₂/largely crystalline HfO₂ with an oxide layer of 75% Nb and 25% Be", "family": "dipole layers between amorphous silica and largely crystalline hafnia", "design": {"dopant": "Nb", "codopant": "Be", "share": 25}, "added_cations_1e14_per_cm2": {"Be": 1.81, "Nb": 5.44}, "method": "Learned potentials made this structure. NEP89 quenched the two films, and PET-MAD relaxed them, and then, with every mass set to 25 u, melted the middle of the stack at 5000 K, held it at 3200 K for 4.5 ps, cooled it to 1400 K in 9 ps and then to 100 K, and relaxed it. r²SCAN at 500 eV (PAW, Γ point, dipole correction) then relaxed it for up to 12 steps, towards 0.12 eV/Å. Atoms tagged 0 stayed where the potentials put them, and those tagged 2 moved as one body. The undoped stacks' and crystalline oxides' values were calculated beforehand in the DFT code, with the same PAW files. A threshold shift is the vacuum step of a blank, which is the same stack with a layer of HfO₂, less this stack's.", "check_against_measurements": "This method missed its check: for six elements, differences between mean shifts were 0.32 V off, where 0.25 was allowed and predicting no change gives 0.44. That supports a large change's direction, and not its size. The other quantities are unchecked. No measured shift was compared for Be. No measured shift was compared for Nb.", "limits": "There is no silicon channel, gate metal or fixed charge, and the layer was put at the interface by hand. The potentials have no explicit long-range electrostatics. PET-MAD's energies favour large dipoles more than r²SCAN's do, so it probably exaggerates differences between layers. The slab's free faces can set its gap. The melt's height is fixed by an assumed volume for each oxide, which the added thickness mostly repeats.", "note": "This is one small glass. Its step scatters from glass to glass by 0.6 to 1.2 V, depending on the layer, so only the mean of many is a prediction. A state's shares are as the DFT code divides it among the atoms, and another division would give other shares.", "zero_of_the_shifts": "The blank only adds HfO₂ to HfO₂, which should shift nothing, yet its vacuum step lies 0.26 ± 0.05 V from that of the stack with no layer, for an unknown cause. So the zero of these shifts is unsure by about that much, and those from the blank were mostly more negative than the measured ones. This layer's mean shift is negative from the blank and positive from the stack with no layer, so the calculation doesn't show which way it moves a threshold.", "threshold_shift_of_all_cells_V": {"mean": -0.161, "standard_error": 0.064, "cells": 128, "mean_from_the_stack_with_no_layer": 0.104}, "r2SCAN": {"vacuum_step_hafnia_less_silica_eV": -0.311, "slab_gap_eV": 2.374, "highest_filled_state_shares": {"Si": 0.0, "O": 0.95, "Hf": 0.05, "Nb": 0.0, "Be": 0.0}, "lowest_empty_state_shares": {"Si": 0.01, "O": 0.31, "Hf": 0.02, "Nb": 0.66, "Be": 0.0}, "threshold_shift_V": -1.294, "largest_force_left_eV_per_angstrom": 0.089, "dopants": {"Be": {"effective_coordination_number": 2.85, "oxygen_bond_angstrom": 1.543, "share_of_its_oxygens_on_Si": 0.5, "share_of_its_oxygens_on_Hf": 0.67}, "Nb": {"effective_coordination_number": 4.53, "oxygen_bond_angstrom": 1.909, "share_of_its_oxygens_on_Si": 0.3, "share_of_its_oxygens_on_Hf": 0.48}}, "Si_O_Si_bridges": 39, "oxygens_on_one_Si": 17, "O_O_bonds": 0}, "structure_from_the_learned_potentials": {"cell_angstrom": [10.5, 10.5, 30.0], "elements": "Si Si O O Si O O Si O Si Si Si O O O O Si Si O O O O Si O O O O O Si O Si O O O O O Si O Si O Si O O O O O O O O O Si O Si Si Si Si O Si O O O O O Si Si O O O O O O Si O Hf O Hf O O O O O O O O O Hf O Hf Hf O O O O O O Hf Hf O Hf Hf O O O O O O Hf Hf O Hf Hf Hf O O Hf O Hf O O Hf O Hf O O Hf Hf O Hf O O O O O O Hf O O O O Hf O Hf O O Nb O O O O O O O O Nb Nb O O O O O O Be Nb Nb Nb O O O Be", "tags": "0110000100011010001011010101101001010110101110000001011100011110110101012221211111212112122112121111211222211121222122222222121122211122112211111111111111111111111111111", "positions_angstrom": [[4.136, 7.156, 6.69], [5.906, 7.204, 12.08], [7.988, 2.914, 11.638], [8.192, 3.64, 9.008], [0.783, 10.255, 6.342], [3.46, 0.611, 9.374], [5.888, 6.121, 8.908], [2.522, 7.039, 11.137], [10.328, 5.417, 8.286], [1.398, 2.364, 6.835], [1.23, 7.497, 6.261], [4.857, 3.089, 17.195], [9.397, 7.831, 12.437], [1.045, 3.868, 6.411], [5.996, 1.076, 12.643], [9.166, 0.664, 9.207], [3.33, 0.616, 7.766], [4.938, 7.411, 9.305], [2.442, 7.14, 12.706], [4.761, 0.127, 7.227], [9.506, 2.87, 15.704], [7.604, 7.661, 17.341], [5.347, 4.935, 7.886], [2.587, 8.624, 10.47], [4.253, 4.158, 8.795], [4.512, 4.21, 16.024], [7.31, 9.97, 7.443], [1.2, 6.514, 10.333], [8.902, 6.847, 11.227], [4.71, 5.647, 6.57], [7.12, 3.194, 10.19], [0.608, 2.029, 8.216], [0.932, 1.259, 5.706], [1.044, 0.358, 10.304], [3.703, 7.352, 8.248], [3.636, 2.976, 11.096], [5.804, 9.42, 7.511], [6.713, 1.6, 10.17], [6.907, 3.182, 18.992], [8.168, 1.87, 7.061], [0.049, 1.45, 9.65], [9.794, 10.191, 6.938], [5.878, 8.49, 13.03], [1.816, 3.894, 16.299], [7.397, 4.1, 14.485], [0.265, 6.257, 5.817], [1.03, 7.616, 7.89], [5.348, 8.243, 6.443], [2.071, 10.156, 7.36], [5.714, 8.797, 9.015], [7.937, 3.423, 7.434], [10.357, 2.699, 10.762], [8.584, 0.428, 7.685], [2.568, 10.265, 10.505], [4.251, 4.29, 10.397], [9.026, 4.11, 14.764], [6.418, 3.913, 7.258], [10.377, 4.962, 6.724], [2.784, 7.264, 5.833], [3.435, 5.614, 10.787], [9.341, 5.505, 15.507], [5.917, 4.149, 10.658], [9.292, 5.23, 11.31], [0.256, 6.779, 9.055], [7.284, 1.148, 11.662], [4.818, 7.521, 10.921], [2.973, 2.084, 7.137], [9.402, 7.371, 9.767], [0.846, 8.879, 5.49], [4.804, 3.416, 13.568], [8.918, 4.305, 6.48], [9.513, 3.686, 11.755], [3.596, 0.323, 24.445], [10.215, 7.321, 22.982], [6.082, 2.072, 22.682], [8.558, 5.663, 20.389], [6.079, 5.571, 22.689], [10.158, 7.165, 20.892], [4.644, 0.312, 20.941], [6.889, 4.635, 19.705], [4.76, 6.232, 17.913], [3.964, 3.61, 18.459], [0.83, 9.07, 22.69], [0.181, 1.14, 18.059], [0.828, 5.572, 22.695], [2.818, 5.527, 16.892], [3.141, 0.306, 18.989], [2.302, 2.072, 24.074], [0.87, 6.897, 19.298], [8.844, 3.82, 24.45], [8.805, 2.077, 22.486], [4.73, 7.273, 20.74], [9.909, 4.018, 20.858], [3.558, 2.078, 22.49], [5.22, 9.153, 15.908], [10.215, 3.821, 22.979], [3.758, 2.068, 20.267], [9.519, 6.035, 18.641], [1.109, 10.058, 18.841], [10.33, 2.294, 19.945], [6.08, 9.07, 22.686], [6.01, 6.442, 15.545], [8.227, 2.257, 19.289], [3.556, 9.069, 22.493], [3.593, 3.821, 24.448], [8.802, 5.57, 22.494], [2.301, 5.57, 24.078], [8.764, 8.951, 20.346], [9.786, 3.755, 13.342], [3.954, 9.081, 20.255], [2.301, 9.07, 24.077], [9.579, 7.017, 16.771], [8.844, 0.324, 24.44], [8.842, 7.321, 24.452], [7.55, 9.07, 24.074], [5.887, 2.014, 19.546], [10.218, 0.322, 22.973], [6.403, 3.82, 24.5], [3.553, 5.57, 22.492], [7.552, 2.072, 24.07], [3.592, 7.32, 24.447], [4.968, 0.322, 22.976], [6.405, 0.323, 24.5], [1.153, 3.82, 24.506], [4.388, 5.488, 19.865], [7.55, 5.57, 24.077], [7.394, 10.154, 19.827], [5.786, 10.047, 14.139], [1.155, 0.322, 24.5], [1.152, 7.323, 24.51], [6.402, 7.322, 24.502], [1.722, 1.088, 15.883], [10.131, 8.616, 18.65], [2.004, 9.356, 17.244], [4.964, 3.821, 22.974], [8.804, 9.067, 22.492], [4.561, 3.832, 20.916], [0.095, 3.576, 18.294], [0.83, 2.073, 22.686], [4.965, 7.319, 22.976], [4.069, 0.669, 14.32], [3.752, 10.213, 17.102], [6.471, 3.365, 17.432], [2.043, 8.5, 19.951], [5.667, 4.839, 14.511], [5.51, 5.903, 12.958], [7.294, 6.929, 11.327], [1.054, 6.649, 17.212], [2.182, 2.186, 13.4], [8.385, 0.092, 12.011], [4.566, 1.55, 16.873], [0.2, 10.473, 13.586], [1.807, 2.243, 20.126], [9.214, 9.341, 13.658], [5.821, 7.604, 17.034], [10.242, 0.212, 20.611], [3.128, 6.544, 15.306], [7.597, 7.365, 20.395], [9.649, 8.368, 15.189], [2.486, 9.06, 14.512], [4.786, 8.883, 18.332], [2.682, 7.507, 14.168], [0.531, 2.648, 16.811], [3.848, 2.014, 12.727], [1.992, 0.297, 14.251], [3.132, 0.235, 11.955], [7.713, 10.106, 14.538], [2.521, 5.74, 19.223], [7.148, 1.084, 19.719]]}, "structure_after_r2SCAN": {"cell_angstrom": [10.5, 10.5, 30.0], "elements": "Si Si O O Si O O Si O Si Si Si O O O O Si Si O O O O Si O O O O O Si O Si O O O O O Si O Si O Si O O O O O O O O O Si O Si Si Si Si O Si O O O O O Si Si O O O O O O Si O Hf O Hf O O O O O O O O O Hf O Hf Hf O O O O O O Hf Hf O Hf Hf O O O O O O Hf Hf O Hf Hf Hf O O Hf O Hf O O Hf O Hf O O Hf Hf O Hf O O O O O O Hf O O O O Hf O Hf O O Nb O O O O O O O O Nb Nb O O O O O O Be Nb Nb Nb O O O Be", "tags": "0110000100011010001011010101101001010110101110000001011100011110110101012221211111212112122112121111211222211121222122222222121122211122112211111111111111111111111111111", "positions_angstrom": [[4.136, 7.156, 6.69], [5.966, 7.188, 12.033], [8.041, 2.907, 11.615], [8.192, 3.64, 9.008], [0.783, 10.255, 6.342], [3.46, 0.611, 9.374], [5.888, 6.121, 8.908], [2.53, 7.02, 11.134], [10.328, 5.417, 8.286], [1.398, 2.364, 6.835], [1.23, 7.497, 6.261], [5.12, 2.983, 17.068], [9.414, 7.769, 12.402], [1.045, 3.868, 6.411], [6.1, 1.034, 12.585], [9.166, 0.664, 9.207], [3.33, 0.616, 7.766], [4.938, 7.411, 9.305], [2.474, 7.059, 12.704], [4.761, 0.127, 7.227], [9.709, 2.807, 15.601], [7.817, 7.58, 17.292], [5.347, 4.935, 7.886], [2.598, 8.612, 10.481], [4.253, 4.158, 8.795], [4.773, 4.139, 15.927], [7.31, 9.97, 7.443], [1.203, 6.509, 10.328], [8.912, 6.824, 11.176], [4.71, 5.647, 6.57], [7.139, 3.189, 10.192], [0.608, 2.029, 8.216], [0.932, 1.259, 5.706], [1.044, 0.318, 10.272], [3.703, 7.352, 8.248], [3.659, 2.964, 11.087], [5.804, 9.42, 7.511], [6.76, 1.594, 10.14], [7.165, 3.027, 18.84], [8.168, 1.87, 7.061], [0.062, 1.428, 9.638], [9.794, 10.191, 6.938], [6.066, 8.469, 12.982], [2.07, 3.764, 16.205], [7.586, 4.066, 14.407], [0.265, 6.257, 5.817], [1.03, 7.616, 7.89], [5.348, 8.243, 6.443], [2.071, 10.156, 7.36], [5.714, 8.797, 9.015], [7.937, 3.423, 7.434], [10.398, 2.687, 10.718], [8.584, 0.428, 7.685], [2.57, 10.256, 10.51], [4.266, 4.279, 10.397], [9.216, 4.066, 14.7], [6.418, 3.913, 7.258], [10.377, 4.962, 6.724], [2.784, 7.264, 5.833], [3.463, 5.624, 10.746], [9.545, 5.458, 15.427], [5.934, 4.137, 10.64], [9.306, 5.213, 11.239], [0.256, 6.779, 9.055], [7.384, 1.121, 11.607], [4.837, 7.537, 10.923], [2.973, 2.084, 7.137], [9.41, 7.392, 9.732], [0.846, 8.879, 5.49], [4.994, 3.399, 13.481], [8.918, 4.305, 6.48], [9.57, 3.684, 11.699], [3.863, 0.16, 24.301], [10.482, 7.158, 22.838], [6.349, 1.908, 22.538], [8.8, 5.498, 20.263], [6.346, 5.407, 22.545], [10.409, 7.005, 20.75], [4.902, 0.148, 20.792], [7.131, 4.477, 19.563], [5.027, 6.124, 17.808], [4.245, 3.523, 18.329], [1.097, 8.906, 22.545], [0.442, 1.018, 17.935], [1.095, 5.409, 22.551], [3.058, 5.397, 16.811], [3.336, 0.173, 18.878], [2.57, 1.909, 23.93], [1.122, 6.718, 19.172], [9.111, 3.657, 24.306], [9.072, 1.913, 22.342], [4.974, 7.129, 20.606], [10.169, 3.873, 20.714], [3.825, 1.915, 22.346], [5.424, 9.069, 15.822], [10.482, 3.658, 22.835], [4.014, 1.908, 20.149], [9.743, 5.882, 18.51], [1.323, 9.899, 18.699], [10.602, 2.15, 19.823], [6.347, 8.907, 22.542], [6.263, 6.418, 15.426], [8.485, 2.11, 19.138], [3.823, 8.906, 22.349], [3.86, 3.657, 24.304], [9.069, 5.407, 22.349], [2.568, 5.407, 23.934], [9.008, 8.785, 20.216], [9.939, 3.755, 13.254], [4.165, 8.92, 20.153], [2.568, 8.906, 23.933], [9.806, 6.946, 16.715], [9.111, 0.16, 24.296], [9.11, 7.158, 24.308], [7.817, 8.906, 23.93], [6.138, 1.853, 19.366], [10.485, 0.158, 22.829], [6.67, 3.656, 24.356], [3.82, 5.407, 22.348], [7.819, 1.909, 23.926], [3.86, 7.157, 24.303], [5.235, 0.158, 22.831], [6.672, 0.16, 24.356], [1.42, 3.656, 24.362], [4.643, 5.328, 19.767], [7.817, 5.406, 23.933], [7.676, 10.012, 19.672], [5.967, 10.017, 14.095], [1.422, 0.159, 24.356], [1.42, 7.16, 24.365], [6.669, 7.158, 24.358], [1.911, 0.946, 15.766], [10.358, 8.444, 18.486], [2.248, 9.207, 17.114], [5.232, 3.657, 22.83], [9.071, 8.904, 22.348], [4.838, 3.66, 20.779], [0.329, 3.447, 18.173], [1.097, 1.91, 22.542], [5.232, 7.156, 22.832], [4.228, 0.583, 14.24], [3.958, 10.117, 16.996], [6.738, 3.222, 17.279], [2.268, 8.335, 19.799], [5.878, 4.844, 14.45], [5.571, 5.886, 12.897], [7.31, 6.886, 11.224], [1.291, 6.516, 17.097], [2.369, 2.188, 13.459], [8.5, 0.081, 11.944], [4.779, 1.46, 16.728], [0.373, 10.346, 13.472], [2.077, 2.175, 19.962], [9.347, 9.286, 13.616], [6.04, 7.536, 16.981], [10.528, 0.044, 20.464], [3.395, 6.443, 15.233], [7.85, 7.205, 20.28], [9.803, 8.322, 15.128], [2.698, 8.961, 14.443], [5.009, 8.781, 18.233], [2.856, 7.402, 14.14], [0.759, 2.534, 16.685], [3.995, 2.029, 12.732], [2.173, 0.173, 14.116], [3.104, 0.227, 11.967], [7.892, 10.111, 14.499], [2.78, 5.591, 19.082], [7.408, 0.936, 19.535]]}, "run_times": ["melt and quench of 2 cells with the learned potential PET-MAD, 64 runs (169 atoms): 3,645 to 6,798 s each on 4 vCPUs (AMD EPYC).", "r²SCAN relaxation, 128 runs (169 atoms): 113 to 1,267 s each on 16 vCPUs (AMD EPYC, Intel Xeon).", "HSE06 single point, 4 runs (169 atoms): 490 to 841 s each on 16 vCPUs (AMD EPYC, Intel Xeon)."]}